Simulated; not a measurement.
{"material": "amorphous Si₅₈N₄₂ at 2.717 g/cm³", "nominal_atomic_percent": {"N": 42.0, "Si": 58.0}, "how_its_cells_were_made": "Learned potentials (NEPs) cooled 6 melts of about 100 atoms (starting temperature 3400 to 3700 K) at 6 to 26 K/ps, at the stated density. Of several coolings of each, the amorphous one of lowest energy was annealed by the learned potential PET-MAD. The amorphous ones were 6 from NEP89. VASP, in r²SCAN+rVV10 without spin, then relaxed each glass's atoms at 0 K. Springs hindered gas molecules from forming while it was hot. The density is an input. So fast a quench leaves far more dangling bonds than a real film has, and the composition may really crystallise or unmix.", "cells": 6, "density": {"method": "It's an input.", "g_per_cm3": 2.72}, "pressure": {"method": "The static pressure at that density, in r²SCAN+rVV10 by our DFT code.", "known_error": "It was within 1.5 GPa of VASP's in 19 films. It depends on the quench, and isn't a prediction of a deposited film's stress.", "gpa": -2.4}, "thermal_conductivity": {"method": "Calculated by the harmonic theory of Allen and Feldman, in r²SCAN+rVV10 without spin, by our plane-wave PAW DFT code. That relaxed each cell's atoms again at its volume, to 0.003 eV/Å, and found its force constants by perturbation theory, at 500 eV and the k-point (¼, ¼, ¼). They were interpolated to 4×4×4 wavevectors, with the long-ranged forces of the Born charges. Those forces are left out in cells 1, 3, 4 and 5, where the filled and empty levels at that k-point, which may be a defect's, lie within 0.5 eV, and the levels there are smeared by 0.05 eV. A mode's diffusivity sums its couplings to the others by the heat flux, and we gave that sum's delta function a Gaussian's standard deviation of 1.5 meV, which is four spacings of the lower half of the modes. The modes have Bose–Einstein statistics, and the structure is frozen at every temperature. Anharmonicity, the long free paths of sound waves, any electrons' heat and a film's interfaces are left out.", "known_error": "It failed its check, and can read far too low. For 17 films of silicon nitride, silicon and carbon at room temperature, it gave a median 0.7 of the measured value, and 0.4 to 1.0 for eight in ten. It told them apart no better than one constant does. Hydrogenated silicon came out at a third of the measured value, and a bulk diamond-like carbon at under a tenth. Three carbon films read 0.8 to 1.5 at room temperature, and 0.4 to 0.9 at 100 K.", "numerical_tests": "In tests on ten networks' cells, more k-points moved the value at 300 K by 1% or less, and the Born charges' forces by up to 3%. Twice the atoms raised silicon's by 11%. VASP's force constants, with our own sum, agreed within about 1% in one cell.", "cautions": ["Some of these results are doubtful; see the notes after them."], "at_300_k_w_per_m_k": 1.04, "its_standard_error_over_the_cells": 0.02, "by_cell_at_300_k_w_per_m_k": {"1": 0.973, "2": 1.14, "3": 1.04, "4": 1.01, "5": 1.04, "6": 1.03}, "thermal_diffusivity_at_300_k_mm2_per_s": 0.538, "by_temperature_w_per_m_k": {"100 K": 0.459, "150 K": 0.693, "200 K": 0.853, "250 K": 0.962, "300 K": 1.04, "400 K": 1.13, "500 K": 1.18, "600 K": 1.22}, "notes_on_the_results": {"cautions": ["In cell 2, halving or doubling the Gaussian changes the value at 300 K by 11%.", "In every cell, halving or doubling the Gaussian changes the value at 100 K by 14 to 22%."]}}, "minimum_thermal_conductivity": {"method": "Cahill and Pohl's formula, for comparison, with the speeds of sound from Voigt's averages of VASP's r²SCAN+rVV10 elastic constants. For those a learned potential proposed how the ions follow a strain.", "known_error": "For 17 films, the value at 300 K was a median 0.75 of the measured one, and 0.55 to 1.5 for eight in ten. It told them apart no better than one constant does.", "longitudinal_and_transverse_speeds_km_per_s": [9.12, 5.37], "at_300_k_w_per_m_k": 1.4, "at_high_temperature_w_per_m_k": 1.9}, "thermodynamics": {"method": "Our harmonic sums over the same r²SCAN+rVV10 modes of our DFT code, at constant volume.", "known_error": "They weren't checked against measurements. They leave out anharmonicity, expansion, the glass transition and the configurational entropy.", "heat_capacity_j_per_g_k": {"100 K": 0.2, "150 K": 0.361, "200 K": 0.502, "250 K": 0.617, "300 K": 0.709, "400 K": 0.84, "500 K": 0.922, "600 K": 0.975}, "vibrational_entropy_at_300_k_j_per_k_and_mole_of_atoms": 12.8, "zero_point_energy_mev_per_atom": 94.3}, "vibrations": {"method": "Our sums over the same harmonic r²SCAN+rVV10 modes and Allen–Feldman diffusivities of our DFT code, with the cells pooled. A participation ratio is 1 where all atoms share a mode's energy equally.", "known_error": "They weren't checked against measurements. In four cells of various glasses, VASP's wavenumbers agreed within about 5 cm⁻¹ (root mean square). So small a cell describes the lowest band poorly, and overstates a localised mode's participation ratio.", "columns": ["per cent of the modes", "their mean diffusivity in mm²/s", "per cent of the conductivity at 300 K", "their mean participation ratio at Γ", "per cent of the infrared intensity at Γ, by the Born charges of cells 2 and 6"], "by_wavenumber_per_cm": {"0 to 100": [1.3, 2.645, 10.1, 0.12, 0.0], "100 to 200": [10.9, 0.841, 25.7, 0.38, 0.6], "200 to 300": [14.2, 0.684, 25.5, 0.51, 1.4], "300 to 400": [15.7, 0.543, 20.0, 0.49, 2.9], "400 to 500": [14.5, 0.353, 10.5, 0.43, 6.2], "500 to 600": [9.5, 0.259, 4.2, 0.33, 4.8], "600 to 700": [6.9, 0.181, 1.8, 0.25, 5.7], "700 to 800": [6.4, 0.074, 0.5, 0.11, 24.2], "800 to 900": [10.1, 0.118, 1.0, 0.17, 34.6], "900 to 1000": [7.4, 0.134, 0.7, 0.16, 11.0], "1000 to 1100": [2.6, 0.075, 0.1, 0.09, 6.3], "1100 to 1200": [0.5, 0.014, 0.0, 0.02, 1.6], "1200 to 1300": [0.1, 0.004, 0.0, 0.02, 0.7]}}, "run_times": ["r²SCAN+rVV10 relaxation, perturbation theory and Allen–Feldman sums in our DFT code, 4 runs (100 atoms): 494 to 619 s each on 16 vCPUs (AMD EPYC).", "r²SCAN+rVV10 relaxation, perturbation theory with a field and Allen–Feldman sums in our DFT code, 2 runs (100 atoms): 700 to 716 s each on 16 vCPUs (AMD EPYC)."]}